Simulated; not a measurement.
{"formula": "Ca2LaRuO6", "space_group": "Pc", "property": "electric field gradients and quadrupole couplings", "method": {"name": "r²SCAN", "program": "dft", "known_error": "In our tests on 74 crystals, none a known magnet or with a U, 83 quadrupole couplings lay typically 10% from the measured ones, but small ones can be far off, and in four salts with nearly degenerate d orbitals Fe's Mössbauer splittings were mostly 1.6 to 3 times too large."}, "notes": ["The gradients are for atoms at rest. Vzz is the tensor's principal value of largest size. A coupling is the size of eQVzz/h, for the isotope's tabulated quadrupole moment Q (Stone, IAEA, INDC(NDS)-0833, 2021). A site's number counts its element's sites in the structure's order.", "The gradients are those of the magnetic state, whose order, uneven filling of the orbitals or slight distortion can give a site a gradient or an asymmetry that the structure's symmetry forbids. Where it makes a site's atoms differ, the largest is given. An NQR line leaves out the hyperfine field of that order, which would split it.", "The remaining notes are on the crystal's structure and ground state.", "r²SCAN can choose the wrong magnetic order, or give one to a crystal that really has none."], "caution": "The crystal's structure or ground state is in some doubt; see the notes after the results.", "structure": {"cell": {"a": 5.603, "b": 5.854, "c": 9.805, "beta": 124.66}, "sites": [["Ca", "2a", 0, 0.1905, 0], ["Ca", "2a", 0.2649, 0.2467, 0.7475], ["La", "2a", 0.5256, 0.305, 0.4938], ["Ru", "2a", 0.7631, 0.2497, 0.2453], ["O", "2a", 0.0978, 0.2018, 0.4751], ["O", "2a", 0.423, 0.2932, 0.0181], ["O", "2a", 0.5323, 0.0679, 0.2967], ["O", "2a", 0.6549, 0.4703, 0.8099], ["O", "2a", 0.8767, 0.0264, 0.6816], ["O", "2a", 0.9968, 0.4298, 0.1947]], "relaxed_in": "r²SCAN", "starting_structure": "a calculated one from the Materials Project"}, "values": {"sites": {"Ca1": {"Vzz_1e21_V_per_m2": -2.46, "asymmetry": 0.65, "isotope": "43Ca", "quadrupole_coupling_size_MHz": 2.43, "highest_NQR_line_MHz": 0.498}, "Ca2": {"Vzz_1e21_V_per_m2": -0.91, "asymmetry": 0.61, "isotope": "43Ca", "quadrupole_coupling_size_MHz": 0.9, "highest_NQR_line_MHz": 0.185}, "La": {"Vzz_1e21_V_per_m2": -12.9, "asymmetry": 0.31, "Vzz_axis": "at 69° to its shortest bond (to O)", "isotope": "139La", "quadrupole_coupling_size_MHz": 64.2, "highest_NQR_line_MHz": 13.6}, "Ru": {"Vzz_1e21_V_per_m2": -1.71, "asymmetry": 0.56, "isotope": "101Ru", "quadrupole_coupling_size_MHz": 19.0, "highest_NQR_line_MHz": 5.41}, "O1": {"Vzz_1e21_V_per_m2": 5.92, "asymmetry": 0.14, "isotope": "17O", "quadrupole_coupling_size_MHz": 3.66, "highest_NQR_line_MHz": 1.09}, "O2": {"Vzz_1e21_V_per_m2": 6.06, "asymmetry": 0.19, "isotope": "17O", "quadrupole_coupling_size_MHz": 3.75, "highest_NQR_line_MHz": 1.12}, "O3": {"Vzz_1e21_V_per_m2": 5.2, "asymmetry": 0.3, "isotope": "17O", "quadrupole_coupling_size_MHz": 3.22, "highest_NQR_line_MHz": 0.949}, "O4": {"Vzz_1e21_V_per_m2": 5.83, "asymmetry": 0.59, "isotope": "17O", "quadrupole_coupling_size_MHz": 3.61, "highest_NQR_line_MHz": 1.02}, "O5": {"Vzz_1e21_V_per_m2": 5.96, "asymmetry": 0.38, "isotope": "17O", "quadrupole_coupling_size_MHz": 3.69, "highest_NQR_line_MHz": 1.08}, "O6": {"Vzz_1e21_V_per_m2": 5.15, "asymmetry": 0.69, "isotope": "17O", "quadrupole_coupling_size_MHz": 3.19, "highest_NQR_line_MHz": 0.888}}}, "ground_state": {"method": "r²SCAN", "program": "dft", "energy_above_hull_meV_per_atom": 0, "magnetic_order": "antiferromagnetic"}, "notes_on_the_results": {"notes": ["The remaining notes are on the crystal's structure and ground state.", "Without a U, the gap in r²SCAN of a compound with moments on an open d shell can be several times too narrow.", "The ground state leaves out spin–orbit coupling, which is strong on Ru, and can change or remove the moments, and with them the order and any gap."]}, "run_times": {"this_property": ["r²SCAN single point with electric field gradients (40 atoms, 96 k-points, spin-polarised): 70 s on 16 vCPUs (AMD EPYC)."]}}